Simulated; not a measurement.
{"formula": "KNa2InF6", "space_group": "R3", "property": "spin–orbit splittings at the band edges", "method": {"name": "r²SCAN with spin–orbit coupling", "program": "dft", "known_error": "In our tests on 11 semiconductors with no atom heavier than tellurium, r²SCAN's split-off energies were typically 5% under the measured ones (in Carrier and Wei, arXiv:cond-mat/0403409), while its gaps are usually too narrow, and its spin splittings have had only one test against measurement (Sakano et al., arXiv:1205.3005)."}, "notes": ["The bands, and so the gap, were made self-consistent with spin–orbit coupling, with no atom moved.", "Coordinates of k are in the reciprocal axes of the conventional cell.", "The remaining notes are on the crystal's structure and ground state.", "The gap of a halide in r²SCAN is typically 25 to 35% too narrow, by our tests."], "structure": {"cell": {"a": 5.835, "c": 15.655}, "sites": [["K", "3a", 0, 0, 0], ["Na", "3a", 0, 0, 0.2094], ["Na", "3a", 0, 0, 0.7211], ["In", "3a", 0, 0, 0.5183], ["F", "9b", 0.0273, 0.3498, 0.12], ["F", "9b", 0.087, 0.7125, 0.2724]], "relaxed_in": "r²SCAN", "starting_structure": "a calculated one from the Alexandria database"}, "values": {"r²SCAN_gap_without_the_coupling_eV": 6.08, "r²SCAN_gap_with_the_coupling_eV": 6.07, "valence_top_at": "near k = (0.42, −0.04, 0.58)", "conduction_bottom_at": "Γ", "valence_spin_splitting_meV": 6, "valence_spin_splitting_coefficient_α_eV_Å": "under 0.05", "conduction_spin_splitting_meV": 0, "conduction_spin_splitting_coefficient_α_eV_Å": "under 0.05"}, "ground_state": {"method": "r²SCAN", "program": "dft", "energy_above_hull_meV_per_atom": 32, "magnetic_order": "none"}, "notes_on_the_results": {"notes": ["Without the coupling, neither edge is a threefold level that lies clear of the other bands, so no split-off energy is given.", "Spins at the valence edge: the band's two branches lie 5.8 meV apart. The edge lies 0.141 Å⁻¹ from the zone-boundary point k = (0.5, 0, 0.5), where time reversal makes them meet, and 2.8 meV higher than the band there. Near that point they have no splitting that is linear in k, or one with a coefficient under 0.05 eV Å. The fit gives about 0.033, which is too small to be resolved here.", "Spins at the conduction edge: the band's two branches lie within 1 meV of each other. Near Γ they have no splitting that is linear in k, or one with a coefficient under 0.05 eV Å. The fit gives about 0.008, which is too small to be resolved here."]}, "run_times": {"this_property": ["r²SCAN+SOC single point with band energies (10 atoms, 4×4×4 k-mesh, with a search for the band edges over many further k-points): 14 s on 16 vCPUs (Intel Xeon)."]}}